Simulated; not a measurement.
{"formula": "TlAg2MoBr8", "space_group": "P-1", "property": "band gap", "method": {"name": "HSE06, without phonons or spin–orbit coupling", "program": "dft", "known_error": "In our one test on a magnet of a 4d or 5d metal HSE06's gap was about 2 eV wider than the measured one, and in 44 magnetic insulators of 3d metals it missed by 0.7 eV on average."}, "notes": ["Whether the gap is direct is judged in the zone of the magnetic cell, which is twice as large as the crystal's primitive cell and folds its bands.", "Spin–orbit coupling, which is left out, may narrow this gap.", "In our tests on 202 insulators with thallium, it took 0.15 eV off the gap in the median, and up to 1.0.", "An atomic sphere holds only a third to three quarters of a 4d or 5d ion's spin.", "The remaining notes are on the crystal's structure and ground state.", "r²SCAN+U+rVV10 can choose the wrong magnetic order, or give one to a crystal that really has none."], "caution": "The crystal's structure or ground state is in some doubt; see the notes after the results.", "structure": {"cell": {"a": 6.981, "b": 6.574, "c": 7.999, "alpha": 72.05, "beta": 89.94, "gamma": 79}, "sites": [["Tl", "1a", 0, 0, 0], ["Ag", "2i", 0.498, 0.0065, 0.254], ["Mo", "1b", 0, 0, 0.5], ["Br", "2i", 0.1042, 0.2564, 0.2037], ["Br", "2i", 0.1094, 0.2493, 0.6696], ["Br", "2i", 0.3487, 0.7504, 0.5607], ["Br", "2i", 0.3605, 0.7516, 0.0645]], "relaxed_in": "r²SCAN+U+rVV10 (U = 2.7 eV on Mo)", "starting_structure": "a calculated one from the Alexandria database"}, "values": {"band_gap_eV": 1.32, "gap_type": "indirect", "least_direct_gap_eV": 1.45, "band_gap_with_spin_orbit_eV": null, "sizes_of_the_largest_moments_within_atomic_spheres_μB": {"Mo": 2.22}}, "ground_state": {"method": "r²SCAN+U+rVV10", "program": "dft", "energy_above_hull_meV_per_atom": 9, "band_gap_eV": 0.66, "band_gap_with_spin_orbit_eV": 0.65, "magnetic_order": "antiferromagnetic"}, "notes_on_the_results": {"notes": ["HSE06 with spin–orbit coupling isn't set up here for magnets. The change that the coupling makes in r²SCAN+U+rVV10 would leave a gap of 1.31 eV, but what it does to this partly filled shell there needn't hold in HSE06.", "The remaining notes are on the crystal's structure and ground state.", "The crystal's relaxation moved far from the starting structure.", "The gap in r²SCAN+U+rVV10 may be too narrow, but a U on Mo or W can also open a gap in a crystal that is really a metal."]}, "run_times": {"this_property": ["HSE06 single point with band energies (24 atoms, 12 k-points, bands at 5 k-points, spin-polarised): 2.0 min on 32 vCPUs (Intel Xeon)."]}}